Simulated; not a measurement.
{"film": "amorphous In–Ga–Zn oxide (In:Ga:Zn = 1:2:1)", "defect": "an oxygen vacancy", "series": "Oxygen vacancies in amorphous In–Ga–Zn oxide (In:Ga:Zn = 1:2:1), from site to site", "method": "Plane-wave PAW DFT in our DFT code, at the one k-point (¼, ¼, ¼) and at the film's own fixed lattice. r²SCAN found the structures, with the middle of a smooth cutoff at 330 eV in the searches and then at 540 eV. HSE06, DD-PBE0 and HISS are single points at those structures, at 510 eV. DD-PBE0 has 1/ε∞ = 0.287 of exact exchange, by the film's calculated ε∞, and HISS is a double range-separated hybrid. An even number of electrons was relaxed without spin, and then tested for a lower magnetic state in r²SCAN, but in the hybrids only at saddles with a narrow gap. \"HSE06, relaxed\" is no single point, but has each structure converged again in HSE06. At each charge DFT relaxed starting structures about the site, and for a full shell that stayed there a learned potential proposed more. The lowest form at the site was taken, which needn't be the lowest in the cell. Where hops were searched, it then settled, step by step, into any lower minimum that it reaches with its electrons kept, either over less than 0.2 eV or, if that minimum is no hop away, by a way no higher than its lowest hop. Values are for the settled form unless they say otherwise. A vacancy lies at that O site of the perfect film which is left over when all O are matched to those by the least movement, so it can move while trapped electrons stay on some of the same metals. An ionised one often settles at another site, and its main level then includes that move. Annealing, which wasn't done, would let an ionised one find lower sites and the glass close up further about it, and so raise its levels. A formation energy has the Fermi level at the conduction edge, counts O from ½O₂ and H from ½H₂ at rest, and has Kumagai and Oba's correction for a charge's images. A level (q/q′) is the Fermi level at which those charges tie. Levels are counted from the same method's conduction edge in the perfect cell, with its atoms at rest, so a negative one is in the gap and a positive one in the band. That edge is at Γ, from a 2×2×2 mesh. Electrons that spread over more than a quarter of the atoms are the band's, and give no value. Atoms' shares and charges, lengths and harmonic wavenumbers are r²SCAN's. A free energy adds the ideal gas and three modes for each atom that comes or goes, and no other change in the film's vibrations or edges. To see whether the glass itself had relaxed, each full shell's form was undone, with any missing O put back in the best of up to 25 holes. A form one hop away wasn't, and may include such a gain. It's the end of one of the lowest few hops, and others may end lower. In, Ga and Zn count as bonded to O within 2.65, 2.35 and 2.5 Å, and to H within 2.45, 2.2 and 2.25. A bond to O is broken or made if it passes that by 0.15 Å on both sides. Coordinates are in Å from the O, the vacant site, the H or the middle of two H.", "film's_making": "The film is modelled by 8 cubic, periodic and stoichiometric cells of 171 atoms, with no surface and no hydrogen of their own. A learned potential cooled each from a melt, at 10 K/ps from 1,900 to 700 K, at no pressure. r²SCAN relaxed the cells to zero pressure, though a cube keeps a shear stress of about 1 GPa, and aged them: it put a vacancy (neutral, and +2) or a proton at each O, or a hydride beside each metal atom, relaxed, undid that and relaxed again, and kept any form that was over 0.04 eV lower with no O–O or metal–metal bond. A wider search can still find lower ones. A sputtered or ALD film isn't made so, and its structure may differ.", "known_errors": "At 34 sites r²SCAN's search was repeated with twice the effort and another seed. Of their 60 forms, 49 kept their energy within 0.05 eV. Seven came out lower, by up to 0.4 eV (about 30% of r²SCAN's gap), and four higher, by up to 0.75. Forms in five compositions were relaxed again in cells eight times as large, in r²SCAN at the lower cutoff and with no new search. Some bare vacancies then gave their electrons to the band, and fell by 0.4 to 1.5 eV (30% of r²SCAN's gap or more), so the small cell can hold forms that a film wouldn't. They were all three neutral ones whose filled level lay within 0.3 eV of the conduction edge, three of 13 from there to 0.7, and seven of nine at +1 within 0.6, but none of 13 deeper forms. With electrons kept at the defect, 39 levels moved by 0.05 eV (root mean square; 4% of that gap), and 81 formation energies by 0.06, but 20 others, in which more than five atoms move over 0.5 Å, by 0.18 (15%). At the same structures, 16 r²SCAN levels differed in VASP by 0.04 eV, and 40 formation energies by 0.07 (root mean squares; 3 and 5% of the gap). From each method's conduction edge, 29 levels lay on average 0.57 eV higher in r²SCAN than in the RPA with G₀W₀'s edge, and 0.40 higher in HSE06 (19 and 14% of G₀W₀'s gap). DD-PBE0's and HISS's differed from the RPA's by 2 and 5% of it (root mean squares), though their gaps are 17% wider. Where the ionised vacancy barely stays at its site, how far it settles depends on the search. ", "lab_check": "We found no measured thermodynamic level or formation energy of this defect in an amorphous film, so those and their trends with composition are unchecked. In crystalline ZnO, each method makes the vacancy deep, with no stable +1 charge, as is observed. Its filled level's depth there was 32% (1.0 eV) less than its absorption peak's energy in HSE06, which misses our bar of 0.8 eV, and 9 to 11% less in DD-PBE0 and HISS. With no bar set, 53 neutral vacancies' filled levels in amorphous InGaZnO₄ were compared with the mean optical depths of states in two sorts of transistor, which were put down to vacancies only by comparison with DFT. On average HSE06's were 17 and 31% too shallow, DD-PBE0's 36 and 13% too deep, and HISS's within 15%. HSE06's gap of amorphous InGaZnO₄ is 21% under measured ones, and DD-PBE0's and HISS's are 8 to 9% over.", "cell": {"atoms": "In18 Ga36 Zn18 O99", "side_Å": 12.93, "film's_density_g/cm³": 5.66}, "site": "cell 8, site 164 (Ga2Zn2), an O that was chosen at random, apart from its cell's others", "that_O_in_the_perfect_film": {"its_metals_(and_how_many_O_each_has)": "Zn at 1.95 Å (4 O), Ga at 1.95 Å (5 O), Ga at 2.02 Å (5 O), Zn at 2.03 Å (4 O)", "Bader_charge_e": -1.3, "electron's_potential_energy_over_the_mean_at_O_eV": -0.73, "atoms_within_3.5_Å_xyz": "O 0.00 0.00 0.00; Zn 0.61 -1.29 1.32; Ga 0.32 -0.53 -1.85; Ga -1.99 -0.27 -0.20; Zn 0.28 1.80 0.89; O -1.44 -1.50 -1.50; O -2.23 1.40 -1.04; O -2.38 0.11 1.61; O 2.06 2.18 0.15; O 1.82 0.56 -2.34; O 1.96 -0.54 2.48; O 0.06 1.45 2.97; Ga 3.00 1.06 -0.96; O 1.12 -2.13 -2.31; O 0.87 -3.13 0.84; O 3.37 -0.54 -0.19; O -0.68 0.32 -3.36; Zn -1.31 0.04 3.24"}, "cell's_gap_eV": {"r²SCAN": 1.71, "HSE06": 2.87, "DD-PBE0": 3.94, "HISS": 3.82, "HSE06, relaxed": 2.92}, "calculated_static_permittivity_in_the_correction": 12.2, "charges": [{"charge": "+2", "starting_structures": "24, of which 24 went to another place or bonding", "has_settled_at_another_O_site": {"its_metals_(and_how_many_O_each_has)": "Ga at 1.88 Å (5 O), Ga at 2.04 Å (5 O), Zn at 2.11 Å (5 O), In at 2.18 Å (6 O)", "Bader_charge_e": -1.32, "electron's_potential_energy_over_the_mean_at_O_eV": -0.08}, "from_the_chosen_site_Å": 2.57, "film's_change": {"furthest_move": "O by 2.35 Å", "move_over_0.5_Å": "11 O, 1 In, 6 Ga and 3 Zn", "bonds_broken": "3 In–O, 5 Ga–O and 2 Zn–O", "bonds_made": "1 In–O, 3 Ga–O and 5 Zn–O"}, "atoms_within_3.5_Å_xyz": "O -1.64 0.21 0.62; In -1.21 -1.85 0.19; O 0.43 1.71 -1.41; Ga 1.85 1.30 -0.31; Ga -0.74 1.53 1.53; O 1.19 1.38 1.51; Zn -0.37 0.25 -2.38; O -0.60 -1.57 -1.84; O 2.58 -0.33 -0.75; O 0.75 -2.78 0.25; Ga -3.12 0.50 -0.44; O -2.36 0.84 -2.17; O -0.82 -2.15 2.39; O -0.88 3.15 0.71; Zn 2.73 -1.94 0.39; Zn 1.98 0.13 2.83", "formation_energy_eV": {"r²SCAN": 2.88, "HSE06": 3.04, "DD-PBE0": 3.97, "HISS": 3.93, "HSE06, relaxed": 3.07}, "of_which_the_images'_correction_in_r²SCAN_eV": 0.4, "a_lower_form_one_hop_away": {"hop": "the vacancy moves", "barrier_in_r²SCAN_eV": 1.36, "formation_energy_eV": {"r²SCAN": 2.74, "HSE06": 2.98, "DD-PBE0": 3.94, "HISS": 4.08, "HSE06, relaxed": 3.02}}, "formation_energy_at_the_chosen_site,_before_it_settles_eV": {"r²SCAN": 4.41, "HSE06": 4.62, "DD-PBE0": 5.53, "HISS": 5.5, "HSE06, relaxed": 4.7}}, {"charge": "+1", "starting_structures": "3, of which 3 gave electrons to the conduction band", "no_form": "r²SCAN found none here, and the hybrids weren't tried."}, {"charge": "0", "starting_structures": "33, of which 9 gave electrons to the conduction band", "trapped_electrons": {"of_the_highest_filled_level": "Ga with 3 O has 15% (and gains 0.70 e), Zn with 3 O has 13% (and gains 0.31 e), Zn with 3 O has 12% (and gains 0.30 e)", "closest_of_those_metals": "Ga–Zn at 2.48 Å, against 3.26 in the perfect film"}, "film's_change": {"furthest_move": "O by 0.95 Å", "move_over_0.5_Å": "6 O, 1 In, 2 Ga and 2 Zn", "bonds_broken": "3 In–O, 1 Ga–O and 3 Zn–O", "bonds_made": "1 In–O and 3 Zn–O"}, "atoms_within_3.5_Å_xyz": "Ga -1.28 0.07 0.11; Zn 0.59 -1.13 1.28; O -1.04 -1.33 -1.08; Zn 0.36 1.65 1.11; Ga 0.25 -0.72 -2.26; O -2.02 1.44 -0.93; O 1.57 0.60 -2.27; O -2.47 -0.04 1.55; O 2.09 2.09 0.29; Ga 2.87 0.98 -0.96; O 1.97 -0.44 2.46; O 0.91 -3.02 0.85; O 3.28 -0.64 -0.24; O 0.01 1.43 3.15", "trapped_electrons'_Kohn–Sham_level_eV": {"r²SCAN": -1.23, "HSE06": -1.99, "DD-PBE0": -2.97, "HISS": -2.65, "HSE06, relaxed": -1.97}, "formation_energy_eV": {"r²SCAN": 4.17, "HSE06": 3.98, "DD-PBE0": 4.06, "HISS": 4.35, "HSE06, relaxed": 3.98}, "a_lower_form_one_hop_away": {"hop": "the vacancy moves", "barrier_in_r²SCAN_eV": 1.66, "formation_energy_eV": {"r²SCAN": 2.69, "HSE06": 2.5, "DD-PBE0": 2.58, "HISS": 2.9, "HSE06, relaxed": 2.5}}}], "level_(+2/0)_from_the_conduction_edge_eV": {"r²SCAN": 0.64, "HSE06": 0.47, "DD-PBE0": 0.04, "HISS": 0.21, "HSE06, relaxed": 0.45}, "that_level_with_the_lower_forms_one_hop_away_eV": {"r²SCAN": -0.03, "HSE06": -0.24, "DD-PBE0": -0.68, "HISS": -0.59, "HSE06, relaxed": -0.26}, "stable_charge_at_the_conduction_edge,_before_any_hop": {"r²SCAN": "+2", "HSE06": "+2", "DD-PBE0": "+2", "HISS": "+2", "HSE06, relaxed": "+2"}, "those_methods_agree_on_it": true, "levels_with_every_charge_at_the_chosen_site_eV": {"(+2/0)": {"r²SCAN": -0.12, "HSE06": -0.32, "DD-PBE0": -0.74, "HISS": -0.58, "HSE06, relaxed": -0.36}}, "notes": ["At charge +2, a plain relaxation, as the O left it, took the vacancy to another site, and lower than its form at the chosen site settled, so it settled from there instead.", "At charge +2, the film doesn't go back once the defect is undone, but in r²SCAN stays 0.25 eV over where it began.", "At charge 0, the film doesn't go back once the defect is undone, but in r²SCAN stays 0.10 eV over where it began.", "In r²SCAN, HSE06, DD-PBE0, HISS and relaxed HSE06, the other charge is the stable one after that hop."], "note_on_the_runs": "A run of rough relaxations has up to four, with the time of all and the steps of the longest.", "run_times": ["rough r²SCAN relaxations of a search, in our DFT code, 47 runs (170 to 171 atoms): 32 to 745 s each on 8 vCPUs (AMD EPYC).", "relaxations with a learned potential, and not DFT (170 atoms): 6 s on one shared H100.", "r²SCAN relaxation and single point, in our DFT code, 6 runs (170 to 171 atoms): 171 to 469 s each on 8 vCPUs (AMD EPYC, Intel Xeon).", "single points in HSE06, DD-PBE0, HISS, with the search for lower states, in our DFT code (170 atoms): 44 s on one H100.", "HSE06 relaxation and single point, in our DFT code (170 atoms): 35 s on one H100.", "rough r²SCAN relaxations of a search, in our DFT code, 8 runs (170 to 171 atoms): 148 to 3,131 s each on 4 vCPUs (AMD EPYC, Intel Xeon).", "single points in HSE06, DD-PBE0, HISS, with the search for lower states, in our DFT code, 3 runs (170 to 171 atoms): 49 to 55 s each on one H200.", "HSE06 relaxation and single point, in our DFT code, 3 runs (170 to 171 atoms): 24 to 27 s each on one H200.", "the molecule O₂ in each method, in our DFT code (2 atoms): 88 s on one H200.", "r²SCAN force constants by finite differences, in our DFT code (171 atoms): 281 s on 8 vCPUs (AMD EPYC).", "single points in r²SCAN, HSE06, DD-PBE0, HISS, with the search for lower states, in our DFT code (171 atoms): 123 s on one H200.", "single points in HSE06, with the search for lower states, in our DFT code (171 atoms): 39 s on one H200."]}